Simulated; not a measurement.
{"formula": "CaSiO3", "space_group": "P-1", "property": "quasiparticle band gap", "method": {"name": "G₀W₀ from r²SCAN, without phonons or spin–orbit coupling", "program": "dft", "known_error": "In our tests on 11 crystals to which it gave over 7 eV, G₀W₀ from r²SCAN missed the measured band gap by 0.45 eV on average and by up to 0.9, and was too wide in all five oxides and too narrow in three of four fluorides."}, "notes": ["Those differ slightly, which adds to the error of any difference between the runs, and can by itself fail a check.", "Excitons absorb light below this gap: by some tens of meV in a covalent semiconductor, by up to several tenths of an eV in an oxide, and by 1 to 4 eV where molecular ions or separate groups, such as NO₂⁻ or VO₄³⁻, hold them.", "The DFT code gives the quasiparticle levels, and our own scripts extrapolate them in plane waves and k-points and interpolate them onto a denser mesh of k-points.", "Coordinates of k are in the reciprocal axes of the conventional cell.", "The remaining notes are on the crystal's structure and ground state.", "A real form can lie above another if it is made at high pressure or temperature. DFT can also misrank two forms, as r²SCAN puts rutile above anatase, and hcp Co above bcc."], "caution": "Some of these results are doubtful; see the notes after them.", "values": {"band_gap_eV": 7.98, "gap_type": "direct, or nearly so", "valence_top_at": "Γ", "conduction_bottom_at": "Γ", "least_direct_gap_eV": 7.98, "numerical_error_eV": 0.09, "quasiparticle_weight_at_valence_top": 0.8, "quasiparticle_weight_at_conduction_bottom": 0.87, "gap_between_the_same_states_in_r²SCAN_eV": 5.55, "gap_between_the_same_states_with_bare_exchange_eV": 15.0}, "structure": {"cell": {"a": 6.654, "b": 6.696, "c": 9.274, "alpha": 69.76, "beta": 83.46, "gamma": 75.98}, "sites": [["Ca", "2i", 0.074, 0.4217, 0.3353], ["Ca", "2i", 0.2378, 0.2553, 0.0006], ["Ca", "2i", 0.4098, 0.768, 0.3525], ["Si", "2i", 0.0432, 0.0218, 0.6986], ["Si", "2i", 0.2704, 0.7737, 0.9844], ["Si", "2i", 0.3929, 0.6609, 0.7063], ["O", "2i", 0.0428, 0.7306, 0.4037], ["O", "2i", 0.1282, 0.6002, 0.0602], ["O", "2i", 0.1367, 0.0044, 0.8627], ["O", "2i", 0.1394, 0.1107, 0.2641], ["O", "2i", 0.2454, 0.9011, 0.6133], ["O", "2i", 0.2677, 0.471, 0.7432], ["O", "2i", 0.3858, 0.8434, 0.0947], ["O", "2i", 0.4124, 0.3836, 0.4058], ["O", "2i", 0.4537, 0.6899, 0.8648]], "relaxed_in": "r²SCAN", "starting_structure": "a measured one from the Crystallography Open Database"}, "ground_state": {"method": "r²SCAN", "program": "dft", "energy_above_hull_meV_per_atom": 14, "band_gap_eV": 5.55, "magnetic_order": "none"}, "notes_on_the_results": {"notes": ["Other k-points, in another valley or along a flat band, lie so near an edge in energy that whether the gap is direct is too close to tell. Taken at face value, the valence band is 0.01 eV lower at the zone-boundary point k = (0, 0, 0.5) than at Γ.", "On 18 k-points, with the screening and the empty bands cut off at 100 eV, G₀W₀'s gap is an unconverged 7.39 eV. Extrapolating the mesh, from 8 and 18 points, changes that by −0.01 eV. Extrapolating the basis, by runs with harder PAW files and cutoffs of up to 260 eV on a coarser mesh, and by a remainder that is fitted to higher cutoffs in small cells, changes it by +0.60 eV. The numerical error is about ±0.09 eV, mostly from the basis.", "Leaving out phonons usually makes so wide a gap wider than the real one, but G₀W₀ itself can fall short here, and the two errors then partly cancel: against measured gaps with the phonons' narrowing removed, G₀W₀ from r²SCAN was 0.3 eV too narrow in MgO and 0.9 in LiF.", "The remaining notes are on the crystal's structure and ground state.", "The crystal lies 14 meV per atom above another structure of this formula, a measured one (COD 9005777) in space group P-1 too but with its atoms arranged differently."]}, "run_times": {"this_property": ["G₀W₀@r²SCAN quasiparticle energies with their ground state (30 atoms, 8 k-points, 950 bands, 100 eV screening cutoff): 22 s on 16 vCPUs (AMD EPYC).", "G₀W₀@r²SCAN quasiparticle energies with their ground state (30 atoms, 18 k-points, 950 bands, 100 eV screening cutoff): 46 s on 60 vCPUs (Intel Xeon).", "G₀W₀@r²SCAN quasiparticle energies with their ground state (30 atoms, 2 k-points, 950 bands, 100 eV screening cutoff): 21 s on 4 vCPUs (AMD EPYC).", "G₀W₀@r²SCAN quasiparticle energies with their ground state (30 atoms, 2 k-points, 1,014 bands, 105 eV screening cutoff): 4.3 min on 4 vCPUs (AMD EPYC).", "G₀W₀@r²SCAN quasiparticle energies with their ground state (30 atoms, 2 k-points, 1,905 bands, 165 eV screening cutoff): 4.2 min on 16 vCPUs (AMD EPYC).", "G₀W₀@r²SCAN quasiparticle energies with their ground state (30 atoms, 2 k-points, 3,674 bands, 260 eV screening cutoff): 13 min on 60 vCPUs (Intel Xeon).", "r²SCAN single point with band energies (30 atoms, 32 k-points, bands at 10 k-points): 9 s on 16 vCPUs (AMD EPYC).", "Together these used 16 vCPU-hours."]}}